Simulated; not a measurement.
{"formula": "ThRhSb", "space_group": "F-43m", "property": "Seebeck coefficient against doping and temperature", "of": {"carriers": "holes"}, "method": {"name": "Boltzmann equation at a constant relaxation time, on HSE06's bands with spin–orbit coupling, as our own script fitted them to its levels and r²SCAN's", "program": "The DFT code and BoltzTraP2 26.3.1", "known_error": "In our tests on 16 doped crystals with gaps under 1 eV in r²SCAN, it missed 66 measured coefficients by 20 μV/K in the median, and nine in ten by under 70."}, "notes": ["BoltzTraP2 interpolated the bands from 189 k-points that symmetry leaves distinct, and misses further points near the edges by about 2 meV.", "In an intermetallic compound of a transition metal, HSE06 can make the gap far too wide.", "Each mass is that of one parabolic band with as many holes and the same conductivity or Seebeck coefficient. Those are of the holes alone, and count the undoped crystal's own among them.", "While one sign of carrier conducts, the coefficient depends on how the relaxation time changes with energy, and not on its length. The second set of values has scattering in proportion to the density of states, which in doped crystals missed measurements by more, nearly always falling short, and sometimes had the wrong sign.", "Doping only moves the Fermi level in the static crystal's bands, which is crude at 10²¹ per cm³. Phonon drag and polarons are left out, and whether the crystal can be so doped or so heated isn't calculated.", "The remaining notes are on the crystal's structure and ground state.", "Without spin–orbit coupling, a narrow gap in r²SCAN+rVV10 of a compound of Sb, Te, Hg or Tl can be too wide as well as too narrow."], "caution": "Some of these results are doubtful; see the notes after them.", "structure": {"cell": {"a": 6.679}, "sites": [["Th", "4a", 0, 0, 0], ["Rh", "4c", 0.25, 0.25, 0.25], ["Sb", "4b", 0.5, 0.5, 0.5]], "relaxed_in": "r²SCAN+rVV10", "starting_structure": "a calculated one from the Materials Project"}, "values": {"net_doping_per_cm3": [1e+18, 1e+19, 1e+20, 1e+21], "seebeck_coefficient_microvolt_per_K": {"300 K": [450, 260, 121, 69], "600 K": [606, 411, 241, 131], "900 K": [680, 519, 332, 181]}, "seebeck_coefficient_with_scattering_by_density_of_states_microvolt_per_K": {"300 K": [376, 187, 42, 10], "600 K": [483, 287, 111, 18], "900 K": [546, 369, 182, 45]}, "conductivity_over_relaxation_time_1e18_per_ohm_m_s": {"300 K": [0.07, 0.69, 6.2, 50], "600 K": [0.059, 0.59, 5.6, 45], "900 K": [0.049, 0.47, 4.6, 38]}, "undoped_seebeck_coefficient_microvolt_per_K": {"600 K": -126, "900 K": -107}, "undoped_seebeck_coefficient_with_scattering_by_density_of_states_microvolt_per_K": {"600 K": 283, "900 K": 51}, "undoped_conductivity_over_relaxation_time_1e18_per_ohm_m_s": {"600 K": 0.00016, "900 K": 0.014}, "undoped_carriers_of_each_sign_per_cm3": {"600 K": 1200000000000000.0, "900 K": 1.3e+17}, "fermi_level_below_the_valence_band_top_eV": {"300 K": [-0.07, 0.0, 0.1, 0.26], "600 K": [-0.21, -0.09, 0.05, 0.23], "900 K": [-0.4, -0.22, -0.03, 0.18]}, "conductivity_mass_in_electron_masses": {"300 K": [0.4, 0.41, 0.45, 0.57], "600 K": [0.47, 0.48, 0.51, 0.63], "900 K": [0.6, 0.6, 0.62, 0.74]}, "seebeck_mass_in_electron_masses": {"300 K": [0.71, 0.73, 0.98, 2.4], "600 K": [1.2, 1.2, 1.5, 2.5], "900 K": [1.9, 1.9, 2.0, 2.7]}, "highest_power_factor_over_relaxation_time_1e10_W_per_m_K2_s": {"300 K": 24, "600 K": 77, "900 K": 130}, "doping_at_that_power_factor_per_cm3": {"300 K": 1e+21, "600 K": 1e+21, "900 K": 1e+21}, "seebeck_coefficient_at_that_power_factor_microvolt_per_K": {"300 K": 69, "600 K": 131, "900 K": 181}, "with_a_coefficient_of_at_least_100_microvolt_per_K": {"highest_power_factor_over_relaxation_time_1e10_W_per_m_K2_s": {"300 K": 14}, "doping_at_that_power_factor_per_cm3": {"300 K": 2e+20}, "seebeck_coefficient_at_that_power_factor_microvolt_per_K": {"300 K": 100}}, "gap_of_these_bands_eV": 1.15}, "ground_state": {"method": "r²SCAN+rVV10", "program": "dft", "energy_above_hull_meV_per_atom": 0, "magnetic_order": "none"}, "notes_on_the_results": {"notes": ["The bands are r²SCAN's, corrected by a fit to HSE06's own levels at 55 k-points. Near the edges the fit misses a point that is left out of it by about 4 meV, on average.", "The bands have a gap of 1.15 eV, against a gap of 0.90 eV in r²SCAN with spin–orbit coupling. HSE06 places f bands only roughly, so these results would be unreliable if the narrow f bands of Th lay near a band edge, which this calculation doesn't tell.", "Within 0.3 eV of their top, the valence bands have maxima at Γ (one valley, shared by 2 bands), at Γ (one valley, 0.13 eV lower), at W (6 valleys, in one spin–orbit branch, 0.15 eV lower) and at X (3 valleys, 0.23 eV lower). Valleys with a barrier of under 15 meV between them count as one. Where the coupling parts the spins, a valley that is named for a point may lie beside it.", "The undoped crystal's own electrons and holes change the coefficient by 10 μV/K or more up to 10¹⁸ per cm³ at 900 K, and the second set's often at heavier doping and lower temperature too. Those values hang on the gap, and on giving electrons and holes the same relaxation time.", "The undoped values hang on the gap, and the coefficient above all on the assumption that electrons and holes have the same relaxation time. At 600 and 900 K the two sets disagree even in its sign, so the bands alone don't settle it. At 600 K they hold only for a perfect crystal, since a real one's defects can outnumber so few carriers. At 600 K the coefficient can be tens of μV/K off, since the sums count no state over 18 kT from the Fermi level. At 300 K the gap is too wide for the sums to give them.", "The highest power factor is sought among the dopings of 10¹⁷ to 10²¹ per cm³ that give the coefficient the carriers' own sign, and leave the Fermi level within 0.5 eV of the gap. At 300, 600 and 900 K it is still rising at one of those limits. At 300 K its coefficient is under 100 μV/K in size, so the carriers' own conduction of heat would leave a poor thermoelectric."]}, "run_times": {"this_property": ["r²SCAN single point, 2 runs (3 atoms): 4 s (5×5×5 k-mesh) and 6 s (8×8×8 k-mesh) on 4 vCPUs (AMD EPYC).", "r²SCAN single point with band energies, 2 runs (3 atoms, 7×7×7 k-mesh): 6 s (bands at 8 k-points) and 7 s (bands at 72 k-points) on 4 vCPUs (AMD EPYC).", "r²SCAN+SOC single point with band energies, 7 runs (3 atoms, 6×6×6 k-mesh): from 6 s (bands at 11 k-points) to 21 s (bands at 29 k-points) on 4 vCPUs, summing to 1.8 min.", "Gaussian-process model of a hybrid's correction to the bands, 3 runs: 1 to 3 s each on 4 vCPUs (AMD EPYC), summing to 6 s.", "HSE06+SOC single point with band energies, 2 runs (3 atoms, 5×5×5 k-mesh, light settings): 61 s (bands at 20 k-points) and 98 s (bands at 25 k-points) on 16 vCPUs (Intel Xeon).", "BoltzTraP2, band interpolation and Boltzmann transport (3 atoms, 14 bands, 189 irreducible k-points): 27 s on 4 vCPUs (AMD EPYC).", "BoltzTraP2, band interpolation and search for valleys (3 atoms, 14 bands, 189 irreducible k-points): 27 s on 4 vCPUs (AMD EPYC).", "Together these used 55 vCPU-minutes."]}}